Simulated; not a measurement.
{"formula": "Pd4Au5Zn2", "space_group": "P2/m", "property": "relaxed structure and formation energy", "method": {"name": "r²SCAN", "program": "dft", "known_error": "On alloys and other crystals with few anions or none in our tests, it missed measured formation enthalpies by 0.05 eV per atom and volumes by 1.5% on average. Its competing phases and elements may have used any of our builds. Put on one zero, their energies agreed within 0.13 meV per atom in nine of ten, but about one magnetic run in fifty ended in another state."}, "notes": ["A learned potential took the relaxation's first steps, and DFT finished it. No distortion of lower symmetry was looked for, except any that an order of spins or orbitals brings, so the crystal may be unstable against one.", "The values with spin–orbit coupling rest on a further run, with no atom moved. All the others leave it out.", "The hull is built from a list of measured and predicted phases of these elements, in the same method. Most of those were relaxed by a learned potential and then loosely by DFT, which in a few left the potential's cell as it was.", "In our tests the cohesive energies of 22 transition metals missed by 0.4 eV per atom on average, and a compound carries its elements' errors in proportion.", "The states at the Fermi level are averaged over about 0.1 eV.", "A label such as Pd1 counts that element's sites, in the structure's order.", "The formation energy is relative to fcc Pd (ferromagnetic in r²SCAN, unlike the real metal; the moments lower that metal by about 10 meV per Pd atom), fcc Au and hcp Zn.", "Our list of phases has no other structure of this formula, so none was compared."], "structure": {"cell": {"a": 7.018, "b": 2.86, "c": 8.816, "beta": 94.4}, "sites": [["Pd", "2m", 0.2663, 0, 0.5649], ["Pd", "2m", 0.3149, 0, 0.1271], ["Au", "1b", 0, 0.5, 0], ["Au", "2n", 0.0471, 0.5, 0.3229], ["Au", "2n", 0.3319, 0.5, 0.8482], ["Zn", "2n", 0.4234, 0.5, 0.3609]], "relaxed_in": "r²SCAN", "before_relaxation": {"source": "a calculated one from the Alexandria database", "space_group": "P2/m", "cell": {"a": 7.093, "b": 2.908, "c": 8.866, "beta": 94.41}, "sites": [["Pd", "2m", 0.2653, 0, 0.5658], ["Pd", "2m", 0.3139, 0, 0.1265], ["Au", "1b", 0, 0.5, 0], ["Au", "2n", 0.0469, 0.5, 0.3232], ["Au", "2n", 0.3326, 0.5, 0.8489], ["Zn", "2n", 0.423, 0.5, 0.3609]]}}, "values": {"formation_energy_eV_per_atom": -0.239, "energy_above_hull_meV_per_atom": 57, "cohesive_energy_eV_per_atom": 3.55, "band_gap_eV": 0.0, "states_at_fermi_level_per_eV_per_atom": 0.27, "unenhanced_sommerfeld_coefficient_mJ_per_K2_per_mol_of_atoms": 0.64, "density_g_per_cm3": 14.51, "volume_Å3_per_atom": 16.04, "magnetic_order": "none", "formation_energy_with_spin_orbit_eV_per_atom": -0.24, "band_gap_with_spin_orbit_eV": 0.0, "states_at_fermi_level_with_spin_orbit_per_eV_per_atom": 0.28, "dimensions_of_bonding": 3, "is_polar": false, "nearest_neighbours_Å": {"Pd–Zn": 2.58, "Au–Zn": 2.61, "Au–Au": 2.77}, "neighbours": {"Pd1": "4 Zn (2 at 2.61 and 2 at 2.64 Å), 2 Pd at 2.86 Å and 6 Au (2 at 2.86, 2 at 2.88 and 2 at 2.91 Å)", "Pd2": "2 Zn at 2.58 Å, 8 Au at 2.79 to 3.01 Å and 2 Pd at 2.86 Å", "Au1": "6 Au (2 at 2.77, 2 at 2.84 and 2 at 2.86 Å) and 4 Pd at 2.79 Å", "Au2": "1 Zn at 2.64 Å, 5 Au at 2.84 to 3.24 Å and 6 Pd (2 at 2.86, 2 at 2.91 and 2 at 3.01 Å)", "Au3": "1 Zn at 2.61 Å, 4 Au (1 at 2.77, 2 at 2.86 and 1 at 2.96 Å) and 6 Pd (2 at 2.85, 2 at 2.86 and 2 at 2.88 Å)", "Zn": "6 Pd (2 at 2.58, 2 at 2.61 and 2 at 2.64 Å), 3 Zn (1 at 2.60 and 2 at 2.86 Å) and 2 Au at 2.61 and 2.64 Å"}, "lowest_mixture_of_other_formulas": [{"formula": "Pd2Au2Zn", "space_group": "I4/mmm", "share_of_atoms": 0.818, "formation_energy_eV_per_atom": -0.325, "structure_is_by_analogy": true}, {"formula": "PdAu5", "space_group": "Cmmm", "share_of_atoms": 0.109, "formation_energy_eV_per_atom": -0.064, "structure_is_from": "Alexandria"}, {"formula": "PdAu2Zn", "space_group": "P4/mmm", "share_of_atoms": 0.073, "formation_energy_eV_per_atom": -0.312, "structure_is_from": "Alexandria"}], "energy_above_that_mixture_meV_per_atom": 57}, "notes_on_the_results": {"notes": ["No lower state came from starting with parallel spins."]}, "run_times": {"relaxation_and_ground_state": ["The learned potential PET-MAD, first guess at the structure, which DFT may not use (11 atoms): 11 s on 4 vCPUs (Intel Xeon).", "r²SCAN single point, 2 runs (11 atoms): 15 s (180 k-points, light settings) and 17 s (56 k-points, spin-polarised) on 4 vCPUs (Intel Xeon).", "r²SCAN single point, 3 runs (11 atoms): from 5 s (180 k-points, spin-polarised, light settings) to 25 s (504 k-points) on 16 vCPUs, summing to 37 s.", "r²SCAN relaxation, 2 runs (11 atoms): 13 s (216 k-points, 6 steps) and 17 s (504 k-points, 5 steps) on 16 vCPUs (AMD EPYC).", "r²SCAN single point with band energies (11 atoms, 252 k-points, bands at 326 k-points): 17 s on 16 vCPUs (Intel Xeon).", "r²SCAN single point with density of states (11 atoms, 120 k-points, 960-point k-mesh for the density of states): 13 s on 16 vCPUs (AMD EPYC).", "r²SCAN+SOC single point with density of states (11 atoms, 120 k-points, 960-point k-mesh for the density of states): 41 s on 16 vCPUs (AMD EPYC).", "Together these used 40 vCPU-minutes."]}}